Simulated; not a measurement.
{"formula": "PdSe2", "space_group": "P2_1/c", "property": "point defect", "of": {"defect": "Cl on Se's site"}, "method": {"name": "HSE06 supercell at one k-point, with the atoms held where r²SCAN+rVV10 left them after a search in PBEsol, and corrected for its size", "program": "VASP 6.6.1, with our DFT code for the band gap and the permittivities, and pydefect 0.10.1 for the correction"}, "notes": ["Charges from +1 to −1 were calculated, in a supercell of 48 atoms whose images lie 10.1 Å apart. There, at one mean-value k-point, away from Γ, VASP relaxed eleven defect structures with PBEsol, and then, with r²SCAN+rVV10, the best at each charge that the defect held. A relaxation stops, often at its first step in the second functional, once it is predicted to gain under 4 meV more in the first or 8 meV in the second, and that gain is counted. One that runs out of steps may have up to 50 meV left. The size correction (after Kumagai and Oba) uses a static permittivity of 9.0 to 18.1 by axis.", "Only the nearest neighbours are listed, so longer bonds may be left out."], "caution": "Some of these results are doubtful; see the notes after them.", "structure": {"cell": {"a": 4.176, "b": 5.723, "c": 5.88, "beta": 110.62}, "sites": [["Pd", "2a", 0, 0, 0], ["Se", "4e", 0.191, 0.1098, 0.6658]], "relaxed_in": "r²SCAN+rVV10", "starting_structure": "a calculated one from the Alexandria database"}, "values": {"host_band_gap_eV": 1.04, "stable_charges": [0, -1], "further_charges_may_be_stable": true, "transition_levels": [{"charges": "0/-1", "above_valence_band_eV": 0.69, "below_conduction_band_eV": 0.35}]}, "ground_state": {"method": "r²SCAN+rVV10", "program": "our DFT code", "energy_above_hull_meV_per_atom": 10, "magnetic_order": "none"}, "notes_on_the_results": {"notes": ["VASP then ran HSE06 on two of the defect's structures and on the perfect cell, with the atoms held. Those are the states that were stable in r²SCAN or might become so, and the hybrid hasn't tested any other charge. The valence-band top is the perfect cell's highest level, moved by r²SCAN's step from its k-point to the true top, and the gap of 1.0 eV is HSE06's by our DFT code.", "As the Fermi level rises through the gap, the defect's charge goes from 0 to −1. (0/−1) lies 0.69 eV above the valence-band top and 0.35 eV below the conduction-band bottom. No positive state was found to be stable in the gap.", "Counting from the valence-band top, the study from r²SCAN+rVV10's energies, in the same gap, has (0/−1) at 0.71 eV.", "At a charge of 0, with one unpaired electron and 55% of the atoms' spin on one Se, it has 2 Pd at 2.42 to 2.45 Å, where Se had 1 Se at 2.40 Å and 2 Pd at 2.45 Å (of which 1 Se is now 3.01 Å away), and lies 0.4 Å off the site. At a charge of −1, it has 2 Pd at 2.39 Å, where Se had 1 Se at 2.40 Å and 2 Pd at 2.45 Å (of which 1 Se is now 3.19 Å away), and lies 0.3 Å off the site.", "The study in r²SCAN has this doubt. The charge +1 would be stable if its energy weren't taken to move with the valence-band top from r²SCAN to HSE06. In our runs HSE06 gave about two thirds of such defects a positive charge, so any level near that band may be wrong, and +1 may be stable.", "The remaining notes are on the crystal's structure and ground state.", "The crystal lies 10 meV per atom above another structure of this formula, one built by analogy with a form of PtSe₂, in space group P-3m1.", "In r²SCAN+rVV10, a gap as narrow as this crystal's is often half the real one, or less."], "on_the_method": {"known_error": "Twenty donors' levels were 0.13 eV from measured ones on average, but the eight deeper than 0.1 eV were 0.3 off and the worst 1.2."}}, "run_times": {"this_property": ["Our DFT code, r²SCAN single point, 2 runs (6 atoms): 7 s (72 k-points) and 16 s (320 k-points) on 4 vCPUs (AMD EPYC).", "Our DFT code, r²SCAN single point with band energies (6 atoms, 162 k-points, bands at 277 k-points): 10 s on 16 vCPUs (AMD EPYC).", "Our DFT code, r²SCAN single point with band energies, 2 runs (6 atoms, 162 k-points): 10 s (bands at 15 k-points) and 12 s (bands at 44 k-points) on 4 vCPUs (AMD EPYC).", "Our DFT code, HSE06 single point with band energies (6 atoms, 126 k-points, bands at 8 k-points): 2.4 min on 16 vCPUs (Intel Xeon).", "Our DFT code, r²SCAN single point with band energies (6 atoms, 160 k-points, bands at 4 k-points): 16 s on 4 vCPUs (Intel Xeon).", "Our DFT code, r²SCAN DFPT Γ-point phonons, permittivity and Born charges with their ground state (6 atoms, 320 k-points, further k-points of its own for the field's response): 1.8 min on 16 vCPUs (Intel Xeon).", "pydefect, finite-size charge corrections, 11 runs: 2 to 3 s each on 4 vCPUs (AMD EPYC), summing to 25 s.", "Its runs, timed or not, include those on the perfect crystal, and the semilocal search for the defect's structures."]}}